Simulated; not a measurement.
{"formula": "K2FeCl4", "space_group": "P2_1", "property": "magnetic ground state among collinear orders", "method": {"name": "r²SCAN+U+rVV10 (U = 2.5 eV on Fe)", "program": "dft", "known_error": "On oxides and halides with a U in our tests, it told rightly whether a magnet has a net moment or is an antiferromagnet in 158 of 184, missed measured ordered moments by 0.3 μB on average, and gave an order to 10 of 11 that really have none. Its competing phases and elements may have used any of our builds. Put on one zero, their energies agreed within 0.13 meV per atom in nine of ten, but about one magnetic run in fifty ended in another state."}, "notes": ["The moments are spins alone, and a site's is that within a sphere whose radius is about 0.4 of its atom's shortest bond.", "A label such as Cl4 counts that element's sites, in the structure's order.", "In our tests on five chlorides and bromides, the gap in r²SCAN with a U was up to 1.5 eV too narrow.", "With a U, an order of the d orbitals can distort a crystal far more than it really does."], "caution": "Some of these results are doubtful; see the notes after them.", "structure": {"cell": {"a": 7.003, "b": 7.019, "c": 8.488, "beta": 108.73}, "sites": [["K", "2a", 0.2092, 0, 0.0542], ["K", "2a", 0.2651, 0.9931, 0.5657], ["Fe", "2a", 0.2387, 0.522, 0.8035], ["Cl", "2a", 0.0079, 0.261, 0.2613], ["Cl", "2a", 0.0258, 0.2604, 0.7441], ["Cl", "2a", 0.4186, 0.5734, 0.0791], ["Cl", "2a", 0.4227, 0.5394, 0.6231]], "relaxed_in": "r²SCAN+U+rVV10 (U = 2.5 eV on Fe)", "starting_structure": "a calculated one from the Alexandria database"}, "values": {"magnetic_order": "antiferromagnetic", "kind_of_order_is_decided_in_this_method": false, "net_moment_μB_per_formula_unit": 0.0, "site_moments_μB": {"Fe": [3.48, -3.48], "Cl4": [0.04, -0.04], "Cl3": [0.04, -0.04], "Cl2": [0.04, -0.04], "Cl1": [0.04, -0.04]}, "list_of_orders": [{"order": "spins opposed in half of the Fe–Fe pairs at 5.38 Å, half at 6.24 Å, half at 6.46 Å and all at 7.00 Å", "energy_meV_per_magnetic_atom": -0.5}, {"order": "spins opposed in all of the Fe–Fe pairs at 5.38 Å, none at 6.24 Å, none at 6.46 Å and all at 7.00 Å", "energy_meV_per_magnetic_atom": -0.4}, {"order": "spins opposed in half of the Fe–Fe pairs at 5.38 Å, half at 6.24 Å, half at 6.46 Å and none at 7.00 Å", "energy_meV_per_magnetic_atom": -0.4}, {"order": "spins opposed in all of the Fe–Fe pairs at 5.38 Å, all at 6.24 Å, none at 6.46 Å and all at 7.00 Å", "energy_meV_per_magnetic_atom": -0.4}, {"order": "the ground state's order (spins opposed in all of the Fe–Fe pairs at 5.38 Å, all at 6.24 Å, all at 6.46 Å and none at 7.00 Å)", "energy_meV_per_magnetic_atom": -0.4}, {"order": "parallel spins", "energy_meV_per_magnetic_atom": 0}]}, "ground_state": {"method": "r²SCAN+U+rVV10", "program": "dft", "energy_above_hull_meV_per_atom": 41}, "notes_on_the_results": {"notes": ["By their coarse meshes of k-points, the list's energies can be several meV off.", "The lowest orders that were compared lie within 1 meV per magnetic atom of each other, so in this method the crystal would order only below about 10 K, if at all, unless other pairs of spins couple more strongly.", "The crystal's relaxation began in space group P2_1/m with 14 atoms in the primitive cell, and didn't keep that symmetry.", "Another structure of this formula, one built by analogy with a form of K₂CoCl₄, in space group P2_1/c, lies 9 meV per atom below the crystal.", "The magnetic order is undecided, since the lowest states are too close to rank with confidence. One of them has a net moment of 4.0 μB per formula unit, and the values are for another. Spins are opposed in all of the Fe–Fe pairs at 5.38 Å and in all at 6.24 Å. The spins form alternating (010) layers, 3.5 Å apart.", "This is the lowest state found from 11 collinear starts. The list's distances and energies, per Fe, are from rougher runs with fewer k-points, on the structure relaxed from parallel spins. With the full k-points, and relaxed only where that promised a gain, this state lies 0.4 meV per Fe below parallel spins. Relaxing this order promised next to no gain, so its structure is the one to which the parallel start relaxed. The list leaves out further states, from −0.4 up.", "The electrons with a U may settle in several states, and this is the lowest that a search found in this cell. The orbitals with a U have less symmetry than the starting structure, and the atoms were free to follow."]}}